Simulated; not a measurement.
{"formula": "V2O5", "space_group": "P-1", "property": "effective masses", "method": {"name": "r²SCAN without spin–orbit coupling or phonons, as the bare bands' conductivity masses, averaged over each edge's carriers at 300 K", "program": "The DFT code and BoltzTraP2 26.3.1", "known_error": "We have no test on bands as narrow as its holes', whose masses depend strongly on the functional, and whose real carriers often hop as small polarons, while in our tests the electrons' masses of 12 semiconductors were 8% off HSE06's."}, "notes": ["A carrier's mass is the harmonic mean over directions.", "The distance to the next band is the least at one k-point, among the states within 0.1 eV of the edge.", "Coordinates of k are in the reciprocal axes of the conventional cell.", "The remaining notes are on the crystal's structure and ground state.", "A crystal with this formula and space group has been made, but this one began from another, predicted structure, and needn't have the same arrangement of atoms.", "In our tests on thirteen oxides of pentavalent V, the gap in r²SCAN was from 13% narrower than the measured one to 30% wider, and more often wider."], "caution": "The crystal's structure or ground state is in some doubt; see the notes after the results.", "structure": {"cell": {"a": 5.143, "b": 5.467, "c": 6.927, "alpha": 101.28, "beta": 93.96, "gamma": 89.91}, "sites": [["V", "2i", -0.0011, 0.4672, 0.3023], ["V", "2i", 0.2831, 0.1378, 0.0237], ["O", "2i", 0.0463, 0.8349, 0.8626], ["O", "2i", 0.1124, 0.3063, 0.7997], ["O", "2i", 0.2173, 0.5778, 0.522], ["O", "2i", 0.3458, 0.413, 0.1658], ["O", "2i", 0.4568, 0.9364, 0.1495]], "relaxed_in": "r²SCAN", "starting_structure": "a calculated one from the Open Quantum Materials Database"}, "values": {"electron_mass_mₑ": 2.9, "electron_masses_by_direction_mₑ": {"at 23° from [1−10]": 1.9, "at 20° from the normal to the ab plane": 2.6, "at 14° from [110]": 8.3}, "electron_density_of_states_mass_mₑ": 4.7, "effective_density_of_conduction_states_at_300_K_per_cm3": 2.6e+20, "conduction_bottom_at": "near k = (−0.34, 0.38, 0.04)", "distance_to_the_next_conduction_band_eV": 0.13, "hole_mass_mₑ": 3.9, "hole_masses_by_direction_mₑ": {"at 15° from b": 1.9, "at 25° from a": 5.3, "at 20° from the normal to the ab plane": 20}, "hole_density_of_states_mass_mₑ": 6.1, "effective_density_of_valence_states_at_300_K_per_cm3": 3.8e+20, "valence_top_at": "zone-boundary point k = (0.5, 0, 0)", "distance_to_the_next_valence_band_eV": 0.07}, "ground_state": {"method": "r²SCAN", "program": "dft", "energy_above_hull_meV_per_atom": 100, "magnetic_order": "none"}, "notes_on_the_results": {"notes": ["The remaining notes are on the crystal's structure and ground state.", "The crystal lies 100 meV per atom above another structure of this formula, one from our own calculations in space group P4/n.", "Another structure of this formula, a measured one (COD 2020756) in space group Pmmn, lies 88 meV per atom below the crystal."]}, "run_times": {"this_property": ["r²SCAN single point with band energies, 5 runs (14 atoms, 54 k-points): from 8 s (bands at 123 k-points) to 19 s (bands at 320 k-points) on 16 vCPUs (AMD EPYC), summing to 64 s.", "r²SCAN single point with band energies (14 atoms, 54 k-points, bands at 1 k-point): 10 s on 4 vCPUs (AMD EPYC).", "BoltzTraP2, band interpolation and Boltzmann transport (14 atoms, 7 bands, 519 irreducible k-points): 10 s on 4 vCPUs (AMD EPYC).", "Together these used 18 vCPU-minutes."]}}